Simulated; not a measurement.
{"formula": "YScIn", "space_group": "I4mm", "property": "electric field gradients and quadrupole couplings", "method": {"name": "r²SCAN", "program": "dft", "known_error": "In our tests on 74 crystals, none a known magnet or with a U, 83 quadrupole couplings lay typically 10% from the measured ones, but small ones can be far off, and in four salts with nearly degenerate d orbitals Fe's Mössbauer splittings were mostly 1.6 to 3 times too large."}, "notes": ["The gradients are for atoms at rest. Vzz is the tensor's principal value of largest size. A coupling is the size of eQVzz/h, for the isotope's tabulated quadrupole moment Q (Stone, IAEA, INDC(NDS)-0833, 2021).", "Spin–orbit coupling is left out, which can move the gradients at and beside In. In our tests it moved some heavy elements' by next to nothing, and Bi's in Bi₂Se₃ by over half.", "The gradients are those of the magnetic state, whose order, uneven filling of the orbitals or slight distortion can give a site a gradient or an asymmetry that the structure's symmetry forbids. Where it makes a site's atoms differ, the largest is given. An NQR line leaves out the hyperfine field of that order, which would split it.", "The remaining notes are on the crystal's structure and ground state.", "r²SCAN can give a metal moments that are too large, or that the real one lacks, and can choose the wrong order."], "caution": "Some of these results are doubtful; see the notes after them.", "structure": {"cell": {"a": 3.645, "c": 11.801}, "sites": [["Y", "2a", 0, 0, 0], ["Sc", "2a", 0, 0, 0.3104], ["In", "2a", 0, 0, 0.6718]], "relaxed_in": "r²SCAN", "starting_structure": "a calculated one from the Alexandria database"}, "values": {"sites": {"Y": {"Vzz_1e21_V_per_m2": -0.58, "asymmetry": 0.0}, "Sc": {"Vzz_1e21_V_per_m2": 0.37, "asymmetry": 0.0, "isotope": "45Sc", "quadrupole_coupling_size_MHz": 1.99, "highest_NQR_line_MHz": 0.426}, "In": {"Vzz_1e21_V_per_m2": -5.26, "asymmetry": 0.0, "Vzz_axis": "along c", "isotope": "115In", "quadrupole_coupling_size_MHz": 98.3, "highest_NQR_line_MHz": 16.4}}}, "ground_state": {"method": "r²SCAN", "program": "dft", "energy_above_hull_meV_per_atom": 99, "magnetic_order": "antiferromagnetic"}, "notes_on_the_results": {"notes": ["By Löwdin's projections, In's p orbital along the axis of Vzz holds 0.98 electrons, and the two across it 0.82 each on average. These counts move charge from anions to cations, so they compare only between sites with like neighbours, and to about 0.03 electron. In our tests an imbalance of under 0.2 electron followed the gradient poorly.", "At Y and Sc, a coarser mesh of k-points may change the gradient by up to a quarter, or by 0.04 × 10²¹ V/m² where it is small.", "The remaining notes are on the crystal's structure and ground state.", "The crystal's relaxation moved far from the starting structure.", "Another structure of this formula, one from Alexandria in space group P6_3/mmc, lies 81 meV per atom below the crystal."]}, "run_times": {"this_property": ["r²SCAN single point with electric field gradients, 2 runs (6 atoms, spin-polarised): 49 s (1,176 k-points) and 83 s (2,420 k-points) on 16 vCPUs (Intel Xeon).", "r²SCAN single point (6 atoms, 1,350 k-points, spin-polarised): 60 s on 16 vCPUs (Intel Xeon).", "Together these used 51 vCPU-minutes."]}}